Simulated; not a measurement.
{"formula": "MgCdSi2As4", "space_group": "I-4", "property": "point defect", "of": {"defect": "C on As's site"}, "method": {"name": "r²SCAN supercell at one k-point, searched from several starting structures in PBEsol, corrected for its size, and set against HSE06's band edges", "program": "VASP 6.6.1, with our DFT code for the band edges and the permittivity, and pydefect 0.10.1 for the correction", "known_error": "Twenty-four acceptors' levels were 0.26 eV from measured ones on average, and mostly too deep; formation energies were 0.5 eV off for Schottky and Frenkel pairs, nearly all in halides, and a like calculation of neutral oxygen vacancies was 0.8 eV off."}, "notes": ["Charges from +1 to −1 were calculated, in a supercell of 48 atoms whose images lie 10.8 Å apart. There, at one mean-value k-point, away from Γ, VASP relaxed nine defect structures with PBEsol, and then, with r²SCAN, the best at each charge that the defect held. A relaxation stops, often at its first step in the second functional, once it is predicted to gain under 4 meV more in the first or 8 meV in the second, and that gain is counted. One that runs out of steps may have up to 50 meV left. The size correction (after Kumagai and Oba) uses a static permittivity of 12.0 to 12.3 by axis.", "Only the nearest neighbours are listed, so longer bonds may be left out.", "The remaining notes are on the crystal's structure and ground state.", "The gap in r²SCAN is typically 20 to 30% too narrow, by our tests."], "caution": "Some of these results are doubtful; see the notes after them.", "structure": {"cell": {"a": 5.913, "c": 10.823}, "sites": [["Mg", "2a", 0, 0, 0], ["Cd", "2c", 0, 0.5, 0.25], ["Si", "2b", 0, 0, 0.5], ["Si", "2d", 0, 0.5, 0.75], ["As", "8g", 0.2114, 0.2535, 0.6229]], "relaxed_in": "r²SCAN", "starting_structure": "a calculated one from the Open Quantum Materials Database"}, "values": {"host_band_gap_eV": 1.88, "stable_charges": [0, -1], "transition_levels": [{"charges": "0/-1", "above_valence_band_eV": 0.03, "below_conduction_band_eV": 1.85, "kind": "shallow acceptor"}], "formation_energy_with_fermi_level_at_valence_band_top_eV": {"0": 3.03, "-1": 3.06}, "formation_energy_with_fermi_level_in_mid_gap_eV": 2.12, "growth_for_these_energies": {"favours_the_defect": "most", "chemical_potentials_from_elements_at_0_K_eV": {"C": -0.3, "As": -0.06}, "in_equilibrium_with": ["solid CdSiAs₂ from the Materials Project", "solid Mg₃As₂ from the Materials Project", "solid MgAs₄ from the Materials Project", "solid SiC from the Materials Project"]}}, "ground_state": {"method": "r²SCAN", "program": "our DFT code", "energy_above_hull_meV_per_atom": 0, "magnetic_order": "none"}, "notes_on_the_results": {"notes": ["Aligned by the mean electrostatic potential, HSE06's valence-band top lies 0.21 eV below r²SCAN's, and its conduction-band bottom 0.10 eV above r²SCAN's, whose gap is 1.57 eV with the supercell's settings. Unless it is said below, a deep level stays put while those edges move, so its depth changes by that edge's shift.", "The level (0/−1) is shallow: no deeper state of its hole was found by a search that began in PBEsol, and a hydrogen-like model with a calculated band mass of 0.36 free-electron masses binds it by roughly 0.033 eV.", "At a charge of −1, it has 2 Si at 1.85 Å, 1 Mg at 2.22 Å and 1 Cd at 2.34 Å, where As had 2 Si at 2.36 Å, 1 Mg at 2.61 Å and 1 Cd at 2.66 Å.", "With the Fermi level at the valence-band top, the formation energy is 4.01 eV at a charge of +1. By these runs that charge is never stable, and in a larger cell the defect may not keep it."]}, "run_times": {"this_property": ["Our DFT code, r²SCAN single point (8 atoms, 4×4×4 k-mesh): 8 s on 4 vCPUs (Intel Xeon 6975P-C).", "Our DFT code, HSE06 single point with band energies (8 atoms, 4×4×4 k-mesh, bands at 4 k-points): 51 s on 16 vCPUs (Intel Xeon).", "Our DFT code, r²SCAN single point with band energies (8 atoms, 5×5×5 k-mesh, bands at 4 k-points): 10 s on 4 vCPUs (Intel Xeon Platinum 8259CL).", "Our DFT code, r²SCAN DFPT Γ-point phonons, permittivity and Born charges with their ground state (8 atoms, 75 k-points, 7×7×7 k-mesh for the density and further k-points of its own for the field's response): 2.8 min on 4 vCPUs (Intel Xeon 6975P-C).", "pydefect, finite-size charge corrections, 10 runs: 2 to 3 s each on 4 vCPUs, summing to 27 s.", "Its runs, timed or not, include those on the perfect crystal, and any on an element, but not those behind its hull of competing phases."]}}